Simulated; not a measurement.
{"formula": "Ag6SiO4(SO4)", "space_group": "I4_1/amd", "property": "lattice thermal conductivity", "of": {"temperature_K": 300}, "method": {"name": "the phonons' Boltzmann equation with three-phonon, four-phonon and isotope scattering but none by electrons, and wave-like tunnelling between branches, on forces from r²SCAN", "program": "The DFT code, and phono3py 4.13, with our own scripts for the force constants, the four-phonon rates and the isotopes' scattering", "known_error": "In our test of r²SCAN near 300 K on 44 crystals that are bonded in three dimensions, it lay typically 13% above single crystals' measured values and 50% above polycrystals', and one in ten was off by a factor of 2. None of those was a metal or a magnet, or held hydrogen. Our first tests had four-phonon rates from the quartic constants alone. With this record's method, on r²SCAN's or r²SCAN+rVV10's forces from the DFT code, 68 crystals' conductivities near 300 K lay a median of 12% above their measured values, and missed them by a factor of 1.3 on average. Most of those have no molecular ion. With these four-phonon rates, θ-TaN's comes out at half its measured value."}, "notes": ["The conductivity is a mean over directions, for the perfect lattice as it is at 0 K, whether or not that survives to this temperature.", "The force constants were fitted to the forces in 46 randomly displaced supercells, without the long-range forces of Born charges, which need a gap.", "In r²SCAN the crystal has no gap, or one of under 0.1 eV. Heat that electrons carry, which is most of a good metal's, is left out, and so is their scattering of phonons. In our test, InAs, InSb and black phosphorus, whose calculated gaps are under 0.1 eV, came within 13% of their measured conductivities. Cu, TiC and θ-TaN came within 15% of the lattice's part in published calculations that have that scattering, but W was 4 times as high. Al was about 2 to 3.5 times as high as published even without it. TiN, HfN, TaC and NbC, which were checked for their high values, were 4 to 9 times as high as published lattice parts.", "The strongest bonds set the cubic forces' share, which says little of a loosely held atom.", "The carriers' medians are weighted by the heat that each mode carries, and that of the free path needn't be the product of the other two. These medians follow whichever modes still carry the heat, so more scattering can raise them.", "Branches are counted from the lowest at each wavevector.", "The phonons' mesh has 150 wavevectors, and a listed mode's share of the heat is that of all its equivalent wavevectors together. The modes nearest Γ also stand for the longer waves that the mesh misses, so their shares, and those of the lowest frequencies, depend on the mesh.", "Tunnelling between branches is in the conductivity, and is left out of the shares of the heat and of the medians.", "The grains' walls are taken to scatter every phonon. The values by axis within one grain have the bulk crystal's tunnelling.", "An element's sites are numbered in the order in which the structure lists them.", "The heat capacity and the diffusivity too are the vibrations' alone.", "The supercells' electrons are smeared by 0.2 eV, which weakens any anomaly that comes from the Fermi surface.", "Wavevectors q are in the reciprocal axes of the conventional cell.", "The remaining notes are on the crystal's structure and ground state.", "r²SCAN puts Cu's and Ag's filled d levels too high, so such a compound's gap is typically 0.8 to 1.5 eV too narrow, and can close."], "values": {"conductivity_W_per_m_K": 1.3, "conductivity_by_axis_W_per_m_K": {"a": 1.2, "b": 1.2, "c": 1.5}, "isotopically_pure_conductivity_W_per_m_K": 1.3, "conductivity_in_100_nm_grains_W_per_m_K": 1.2, "conductivity_by_axis_within_one_100_nm_grain_W_per_m_K": {"a": 1.1, "b": 1.1, "c": 1.3}, "frequency_below_which_heat_is_carried_in_100_nm_grains_cm-1": {"50%": 46, "90%": 279}, "percent_of_heat_by_the_lowest_three_branches_in_100_nm_grains": 59, "lattice_thermal_diffusivity_mm2_per_s": 0.57, "isochoric_heat_capacity_MJ_per_m3_K": 2.34, "heat_carriers": {"median_free_path_nm": 11, "median_speed_km_per_s": 1.8, "median_lifetime_ps": 5.7, "percent_of_heat_capacity_that_carries_half_the_heat": 0.94}, "frequency_below_which_heat_is_carried_cm-1": {"50%": 42, "90%": 263}, "percent_of_heat_by_frequency_cm-1": {"0 to 50": 64, "50 to 100": 16, "100 to 150": 7, "150 to 200": 2, "200 to 250": 1, "250 to 300": 5, "300 to 350": 3, "over 350": 3}, "percent_of_heat_by_branch": {"1": 24, "2": 20, "3": 20, "4": 3, "5": 1, "6": 1, "7 to 96": 31}, "modes_that_carry_the_most_heat": [{"branch": 3, "at": "q = (1/5, 0, 1/3)", "equivalent_wavevectors": 8, "frequency_cm-1": 46, "speed_km_per_s": 3.5, "lifetime_ps": 5.8, "percent_of_heat": 6.3}, {"branch": 3, "at": "q = (0, 0, 1/3)", "equivalent_wavevectors": 2, "frequency_cm-1": 26, "speed_km_per_s": 4.0, "lifetime_ps": 23, "percent_of_heat": 5.5}, {"branch": 3, "at": "q = (1/5, 0, 0)", "equivalent_wavevectors": 4, "frequency_cm-1": 37, "speed_km_per_s": 3.6, "lifetime_ps": 7.5, "percent_of_heat": 5.4}, {"branch": 1, "at": "q = (1/5, 0, 0)", "equivalent_wavevectors": 4, "frequency_cm-1": 19, "speed_km_per_s": 1.9, "lifetime_ps": 24, "percent_of_heat": 5.0}, {"branch": 1, "at": "q = (1/5, 0, 1/3)", "equivalent_wavevectors": 8, "frequency_cm-1": 19, "speed_km_per_s": 1.8, "lifetime_ps": 16, "percent_of_heat": 4.5}, {"branch": 2, "at": "q = (1/5, 0, 1/3)", "equivalent_wavevectors": 8, "frequency_cm-1": 23, "speed_km_per_s": 1.9, "lifetime_ps": 13, "percent_of_heat": 4.3}, {"branch": 2, "at": "q = (1/5, 1/5, 1/3)", "equivalent_wavevectors": 8, "frequency_cm-1": 28, "speed_km_per_s": 1.9, "lifetime_ps": 8.0, "percent_of_heat": 2.4}, {"branch": 2, "at": "q = (1/5, 0, 0)", "equivalent_wavevectors": 4, "frequency_cm-1": 21, "speed_km_per_s": 2.1, "lifetime_ps": 8.5, "percent_of_heat": 2.1}], "heat_capacity_weighted_anharmonic_linewidth_percent_of_frequency": 3.9, "cubic_forces_at_classical_thermal_displacements_percent_of_harmonic": 16, "four_phonon_percent_of_heat_carrying_phonons_scattering": 14, "tunnelling_percent_of_conductivity": 28}, "structure": {"origin_choice": 2, "cell": {"a": 6.934, "c": 18.055}, "sites": [["Ag", "8e", 0, 0.25, 0.1095], ["Ag", "16f", 0.2067, 0, 0], ["Si", "4a", 0, 0.75, 0.125], ["S", "4b", 0, 0.25, 0.375], ["O", "16h", 0, 0.0543, 0.8237], ["O", "16h", 0, 0.0749, 0.4224]], "relaxed_in": "r²SCAN", "starting_structure": "a measured one from the Crystallography Open Database"}, "ground_state": {"method": "r²SCAN", "program": "dft", "energy_above_hull_meV_per_atom": 0, "magnetic_order": "none"}, "notes_on_the_results": {"notes": ["The isotopes' scattering is by Tamura's formula, with each atom's density of modes from our own sum over 10,416 wavevectors, in place of phono3py's widths.", "The four-phonon rates are our own sum of the golden rule. Beside the quartic constants, their amplitude has the cubic ones in second order, which cancel much of the quartic term where stiff bonds swing.", "Resonances, which the three-phonon rates already count, are subtracted from the four-phonon ones, and a rate that then falls below zero is set to zero.", "The conductivity along c may not be converged, since the mesh of phonons has no more wavevectors along c than the coarser one that checks it.", "The conductivity would be 12% higher without four-phonon scattering, and 1% higher in the relaxation-time approximation.", "Our own correction for the longest sound waves, which phono3py's mesh samples poorly, gives 11% of the conductivity.", "Tunnelling isn't calculated again for the mean values without four-phonon scattering, with one isotope of each element and in grains, but is held at 0.37 W/(m K).", "By the fitted force constants, the lowest optical mode at Γ is 47 cm⁻¹, moving the atoms mostly perpendicular to c, with 89% of its kinetic energy on Ag (89% on Ag2) and 11% on O; and the lowest mode of the waves that double the cell, at the zone-boundary point q = (0, 0, 1), is 35 cm⁻¹, moving the atoms mostly perpendicular to c, with 76% of its kinetic energy on Ag (48% on Ag2 and 28% on Ag1) and 18% on O (10% on O1). Under 40 cm⁻¹ the fit can be off by tens of cm⁻¹, and can hide a weak instability.", "A separate calculation of its harmonic spectrum, by frozen waves, found no imaginary mode at its own wavevectors."]}, "run_times": {"this_property": ["Drawing of randomly displaced supercells: 2 s on 4 vCPUs (AMD EPYC).", "r²SCAN single point, 50 runs: from 50 s (96 atoms, 18 k-points) to 4.0 min (160 atoms, 16 k-points) on 16 vCPUs, summing to 1.7 h.", "phono3py and our own script, phonon Boltzmann transport with three-phonon scattering and randomly sampled four-phonon processes, after a fit of force constants to given forces (32 atoms, 150 three-phonon q-points): 7.9 min on 16 vCPUs (AMD EPYC).", "Together these used 29 vCPU-hours."]}}